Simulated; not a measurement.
{"formula": "C15H14N2OSe", "space_group": "P-1", "property": "Bader charges", "method": {"name": "r²SCAN+rVV10, with Bader's analysis of the density", "program": "our DFT code", "known_error": "In our tests on over 100 crystals, our DFT code's and VASP's mean charges of an element differed by 0.01 e in the median, and by about 0.3 e at most, in perchlorates, where our DFT code's match a calculation with all the electrons."}, "notes": ["Sites are numbered by element in the order of the structure's list, and are given only where an element's atoms differ by 0.05 e or more.", "A Bader charge is not an oxidation state: in a salt it's usually smaller, and in an alloy it also counts how the atoms share the space.", "Our own script averages the atoms' charges, and gives any maximum of the density on a bond between two like atoms of a non-metal or metalloid to those atoms."], "caution": "The crystal's structure or ground state is in some doubt; see the notes after the results.", "structure": {"cell": {"a": 7.895, "b": 8.839, "c": 9.656, "alpha": 96.37, "beta": 105.74, "gamma": 96.64}, "sites": [["C", "2i", 0.0134, 0.2067, 0.4425], ["C", "2i", 0.0482, 0.3262, 0.5606], ["C", "2i", 0.0943, 0.0132, 0.3094], ["C", "2i", 0.1245, 0.8417, 0.6835], ["C", "2i", 0.1462, 0.4496, 0.1908], ["C", "2i", 0.1822, 0.0538, 0.8949], ["C", "2i", 0.2078, 0.3493, 0.6657], ["C", "2i", 0.2861, 0.7758, 0.7371], ["C", "2i", 0.305, 0.1357, 0.5444], ["C", "2i", 0.3378, 0.7424, 0.8802], ["C", "2i", 0.3369, 0.2514, 0.6569], ["C", "2i", 0.3886, 0.7361, 0.645], ["C", "2i", 0.4102, 0.3635, 0.164], ["C", "2i", 0.487, 0.6736, 0.9284], ["C", "2i", 0.461, 0.3331, 0.3071], ["H", "2i", 0.0535, 0.6027, 0.4359], ["H", "2i", 0.0376, 0.5, 0.126], ["H", "2i", 0.095, 0.3391, 0.2166], ["H", "2i", 0.1477, 0.1696, 0.8955], ["H", "2i", 0.1618, 0.0078, 0.9907], ["H", "2i", 0.2122, 0.5294, 0.2911], ["H", "2i", 0.2367, 0.4415, 0.7564], ["H", "2i", 0.2594, 0.7684, 0.954], ["H", "2i", 0.3208, 0.0551, 0.897], ["H", "2i", 0.3518, 0.7625, 0.5344], ["H", "2i", 0.397, 0.0578, 0.5308], ["H", "2i", 0.3849, 0.3614, 0.3816], ["H", "2i", 0.4639, 0.2674, 0.7396], ["H", "2i", 0.4737, 0.354, 0.9621], ["O", "2i", 0.2649, 0.4287, 0.105], ["N", "2i", 0.0711, 0.9596, 0.7612], ["N", "2i", 0.1461, 0.115, 0.4364], ["Se", "2i", 0.2232, 0.8727, 0.2501]], "relaxed_in": "r²SCAN+rVV10", "starting_structure": "a measured one from the Crystallography Open Database"}, "values": {"mean_charges_e": {"C": 0.2, "H": 0.07, "O": -1.16, "N": -1.33, "Se": -0.2}, "charges_of_unlike_sites_e": {"C1": 0.32, "C2": 0.0, "C3": 0.78, "C4": 0.41, "C5": 0.46, "C6": 0.3, "C7": -0.01, "C8": 0.02, "C9": 0.36, "C10": -0.04, "C11": 0.01, "C12": -0.03, "C13": 0.51, "C14": -0.02, "C15": -0.03, "H1": 0.08, "H2": 0.06, "H3": 0.03, "H4": 0.08, "H5": 0.08, "H6": 0.03, "H7": 0.08, "H8": 0.07, "H9": 0.06, "H10": 0.07, "H11": 0.13, "H12": 0.06, "H13": 0.07, "H14": 0.06, "N1": -1.29, "N2": -1.36}, "mean_basin_volumes_Å3": {"C": 10.1, "H": 6.4, "O": 15.6, "N": 10.8, "Se": 38.0}}, "ground_state": {"method": "r²SCAN+rVV10", "program": "our DFT code", "energy_above_hull_meV_per_atom": 208, "magnetic_order": "none"}, "notes_on_the_results": {"notes": ["The remaining notes are on the crystal's structure and ground state.", "Its volume ends 5% smaller than in the measured structure from which it began. The calculation leaves out thermal and zero-point expansion.", "In our tests on crystals of molecules, so narrow a gap in r²SCAN+rVV10 was typically 25 to 40% narrower than HSE06's, which may itself be too narrow."]}, "run_times": {"this_property": ["Our DFT code, r²SCAN+rVV10 single point with Bader charges (66 atoms, 72 k-points): 34 s on 16 vCPUs (AMD EPYC)."]}}